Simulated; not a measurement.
{"formula": "GaP", "space_group": "F-43m", "property": "the bulk modulus, at the volume where the RPA's energy is least", "method": {"name": "the RPA on the bulk modulus, starting from the crystal as relaxed in r²SCAN", "program": "VASP 6.6.1; our DFT code", "by_quantity": ["bulk modulus: RPA"], "in_general": "Exact exchange plus correlation in the random-phase approximation (RPA), on r²SCAN's orbitals, at five volumes, without vibrations. The ground state's own method gives the curve's shape. Against measurements listed by Goldzak et al. (2022) and Levämäki et al. (2014), it missed on average by 2% for seven simple insulators, 4% for ten nonmagnetic transition metals and 7% for five soft metals. r²SCAN missed by 3, 8 and 6%. VASP gives the exchange and correlation energies, or our DFT code for a soft metal, and in a check the other repeats them. Our own scripts choose the cells, combine and extrapolate the runs, and fit the curve.", "caveats": ["The error is judged from the energies' scatter and their changes with the settings, and from the error of the volume, on which a modulus depends steeply. It leaves out the RPA's own error."]}, "notes": ["VASP calculated the energy by the RPA, with exact exchange, on r²SCAN's orbitals, at 16.58, 18.32, 20.25, 22.38 and 24.73 Å³ per atom.", "The error is judged from the energies' scatter and their changes with the settings, and from the error of the volume, on which a modulus depends steeply. It leaves out the RPA's own error. The calculations went as far as 125 k-points."], "structure": {"cell": {"a": 5.451}, "sites": [["Ga", "4a", 0, 0, 0], ["P", "4c", 0.25, 0.25, 0.25]], "relaxed_in": "r²SCAN", "starting_structure": "a measured one from the Crystallography Open Database"}, "values": {"bulk_modulus_by_the_RPA_in_GPa": 92}, "notes_on_the_results": {"notes": ["Bulk modulus by the RPA: 92 ± 4 GPa, at zero pressure and without vibrations. That is at 20.10 Å³ per atom, where its energy is least.", "From the same cells r²SCAN gives 88 GPa, at its own 20.25 Å³ per atom. The two methods' own moduli differ by no more than the error, so this doesn't settle which is the larger.", "At those volumes the RPA's energy lies 247, 52, 0, 60 and 209 meV per atom above the lowest of them, and r²SCAN's figures are 259, 60, 0, 51 and 188.", "r²SCAN's curve is scaled and tilted to fit the RPA's energies, which scatter about it by 0.2 meV per atom. The symmetry is kept, so nothing here tests whether the crystal is stable."], "on_the_method": {"uncertainty_of_the_calculation": {"bulk modulus": "3.5 GPa"}}}, "run_times": {"this_calculation": ["Our DFT code, r²SCAN relaxation in a fixed cell, 5 runs (2 atoms, 1,024 k-points, 1 step): 2 to 3 s each on 4 vCPUs, summing to 11 s."]}}